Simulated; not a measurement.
{"formula": "Ni2Pt3", "space_group": "R-3m", "property": "magnetic ground state among collinear orders", "method": {"name": "r²SCAN", "program": "dft", "known_error": "On metals of V to Ni other than oxides and halides in our tests, it told rightly whether a magnet has a net moment or is an antiferromagnet in 82 of 96, made strong magnets' net moments 14% too large on average, and gave moments to 13 of 22 that have no magnetic order. Its competing phases and elements may have used one too. Put on one zero, their energies agreed within 0.13 meV per atom in nine of ten, but about one magnetic run in fifty ended in another state."}, "notes": ["The moments are spins alone, and a site's is that within a sphere whose radius is about 0.4 of its atom's shortest bond.", "A label such as Pt1 counts that element's sites, in the structure's order.", "The values with spin–orbit coupling rest on a further run, with no atom moved and the spins started along c. All the others leave it out.", "r²SCAN can give a metal moments that are too large, or that the real one lacks, and can choose the wrong order."], "caution": "Some of these results are doubtful; see the notes after them.", "structure": {"cell": {"a": 2.723, "c": 32.347}, "sites": [["Ni", "6c", 0, 0, 0.3987], ["Pt", "3a", 0, 0, 0], ["Pt", "6c", 0, 0, 0.2044]], "relaxed_in": "r²SCAN", "starting_structure": "a calculated one from the Alexandria database"}, "values": {"magnetic_order": "antiferromagnetic", "kind_of_order_is_decided_in_this_method": true, "net_moment_μB_per_formula_unit": 0.0, "site_moments_μB": {"Ni": [1.11, -1.11], "Pt1": [0.24, -0.24], "Pt2": [0.19, -0.19]}, "with_spin_orbit": {"sizes_of_spin_moments_μB": {"Ni": 1.09, "Pt": 0.2}}, "without_it_on_the_same_k_points": {"sizes_of_spin_moments_μB": {"Ni": 1.11, "Pt": 0.21}}, "list_of_orders": [{"order": "the ground state's order (spins opposed in none of the Ni–Ni pairs at 2.72 Å, none at 4.51 Å and all at 6.57 Å)", "energy_meV_per_magnetic_atom": -21}, {"order": "parallel spins", "energy_meV_per_magnetic_atom": 0}, {"order": "spins opposed in none of the Ni–Ni pairs at 2.72 Å, all at 4.51 Å and all at 6.57 Å", "energy_meV_per_magnetic_atom": 79}, {"order": "spins opposed in 2/3 of the Ni–Ni pairs at 2.72 Å, 1/3 at 4.51 Å and none at 6.57 Å", "energy_meV_per_magnetic_atom": 87}]}, "ground_state": {"method": "r²SCAN", "program": "dft", "energy_above_hull_meV_per_atom": 0}, "notes_on_the_results": {"notes": ["By their coarse meshes of k-points, the list's energies can be several meV off.", "Spins are parallel out to 5.93 Å, and opposed in all of the Ni–Ni pairs at 6.55 Å and in none at 7.07 Å. The spins form (001) layers 4.2 to 6.6 Å apart, two up and two down.", "This is the lowest state found from 11 collinear starts. The list's distances and energies, per Ni, are from rougher runs with fewer k-points, on the structure relaxed from parallel spins. With the two compared states relaxed and with the full k-points, this state lies 18.6 meV per Ni below parallel spins. The list leaves out further states, from +87 up."]}}